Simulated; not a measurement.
{"formula": "La2CoRuO8", "space_group": "P-1", "property": "altermagnetism and spin splitting", "method": {"name": "r²SCAN+U (U = 2.3 eV on Co)", "program": "dft", "known_error": "Its classing of a given order agreed with a second analysis for all 137 antiferromagnets in our tests, so it is as sure as the calculated order and structure."}, "notes": ["In the calculated order, spins are opposed in all of the Co–Ru pairs at 3.47 Å and in all of the Co–Co pairs at 4.29 Å. The real crystal's pattern can be another.", "The remaining notes are on the crystal's structure and ground state.", "r²SCAN+U can choose the wrong magnetic order, or give one to a crystal that really has none."], "caution": "The crystal's structure or ground state is in some doubt; see the notes after the results.", "values": {"is_altermagnet": false, "largest_spin_moment_within_a_sphere_μB": 1.73}, "structure": {"cell": {"a": 4.29, "b": 5.206, "c": 6.939, "alpha": 85.26, "beta": 87.86, "gamma": 84.57}, "sites": [["La", "2i", 0.2981, 0.4891, 0.7541], ["Co", "1a", 0, 0, 0], ["Ru", "1b", 0, 0, 0.5], ["O", "2i", 0.1971, 0.0078, 0.7566], ["O", "2i", 0.2062, 0.6817, 0.059], ["O", "2i", 0.1961, 0.2897, 0.3891], ["O", "2i", 0.3158, 0.7794, 0.4297]], "relaxed_in": "r²SCAN+U (U = 2.3 eV on Co)", "starting_structure": "a calculated one from the Alexandria database"}, "ground_state": {"method": "r²SCAN+U", "program": "dft", "energy_above_hull_meV_per_atom": 141, "magnetic_order": "antiferromagnetic"}, "notes_on_the_results": {"notes": ["It isn't an altermagnet, since a translation takes one spin's atoms to the other's, which makes the two spins' bands the same at every k-point. None of the orders that were searched is one.", "The remaining notes are on the crystal's structure and ground state.", "The crystal has moments on Ru, which has no U, and in our tests on such compounds the gap in r²SCAN+U was typically a third of HSE06's.", "The ground state leaves out spin–orbit coupling, which is strong on Ru, and can change or remove the moments, and with them the order and any gap."]}}